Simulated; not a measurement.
{"formula": "CuAlTe1.25Se0.75", "space_group": "I-42d", "property": "random alloy", "of": {"alloy": "CuAl(Te1-xSex)2", "x": 0.375}, "method": {"name": "r²SCAN+rVV10 on a special quasirandom cell of 96 atoms, at 0 K and without the entropy of mixing; the gap is HSE06's without spin–orbit coupling, self-consistent on one k-point, plus what a dense mesh adds in the end members, and with degenerate band edges averaged", "program": "The DFT code, and icet 4.0 for the arrangement", "known_error": "In our tests on 14 alloys of tetrahedral semiconductors, the gap (with spin–orbit coupling, where that was calculated) was on average 0.2 eV narrower than the measured one (mostly at low temperature); outside the nitrides the bowing was on average 0.1 eV off, and usually too small; and six alloys' interaction parameters lay on average 0.03 eV from those fitted to phase diagrams, usually above."}, "notes": ["A point with no name holds a band edge of an end member, and in the alloy may lie on a valley's slope.", "The distances are means over each shared site's 4 nearest atoms.", "The formation energy is relative to fcc Cu, fcc Al, trigonal Te and trigonal Se.", "Coordinates of k are in the reciprocal axes of the conventional cell."], "structure": {"cell": {"a": 5.849, "c": 11.603}, "sites": [["Cu", "4a", 0, 0, 0], ["Al", "4b", 0, 0, 0.5], [{"Te": 0.625, "Se": 0.375}, "8d", 0.2451, 0.25, 0.125]], "relaxed_in": "r²SCAN+rVV10", "starting_structure": "one between the relaxed CuAlTe2 and CuAlSe2, both begun in the structure of CuAlTe2, which is a calculated one from the Materials Project"}, "values": {"band_gap_eV": 2.01, "band_gap_with_spin_orbit_eV": 1.91, "gap_type": "direct", "valence_top_at": "Γ", "conduction_bottom_at": "Γ", "gaps_to_the_conduction_edge_at_other_points_eV": {"near k = (0.06, 0, 1)": 2.36}, "bowing_at_this_x_eV": 1.2, "end_members_gaps_in_this_structure_eV": {"CuAlTe2": 2.27, "CuAlSe2": 2.33}, "mixing_energy_meV_per_atom": 19.7, "interaction_parameter_eV_per_shared_site": 0.168, "formation_energy_eV_per_atom": -0.505, "density_g_per_cm3": 5.17, "volume_Å3_per_atom": 24.81, "volume_above_vegards_law_percent": 0.0, "mean_nearest_neighbour_distances_Å": {"Cu–Te": 2.56, "Cu–Se": 2.44, "Al–Te": 2.61, "Al–Se": 2.43}}, "ground_state": {"method": "r²SCAN+rVV10", "program": "dft", "energy_above_hull_meV_per_atom": 20}, "notes_on_the_results": {"notes": ["The gap with spin–orbit coupling is HSE06's, less the 0.10 eV that the coupling takes from r²SCAN+rVV10's gap in this cell.", "The structure is the supercell's average, in CuAlTe2's symmetry, and the atoms lie up to 0.24 Å from its sites. A learned potential took the relaxation's first steps, and DFT finished it."]}, "run_times": {"this_property": ["r²SCAN+rVV10 single point, 7 runs (8 atoms): from 4 s (32 k-points) to 15 s (245 k-points) on 4 vCPUs (AMD EPYC), summing to 71 s.", "r²SCAN+rVV10 relaxation, 2 runs (8 atoms, 75 k-points, 5 steps): 21 s each on 4 vCPUs (AMD EPYC).", "r²SCAN+rVV10 relaxation (96 atoms, 2×2×2 k-mesh, 4 steps): 3.0 min on 16 vCPUs (AMD EPYC).", "r²SCAN+rVV10 single point with band energies, 6 runs (8 atoms): from 8 s (75 k-points, bands at 30 k-points) to 17 s (75 k-points, bands at 38 k-points) on 4 vCPUs (AMD EPYC), summing to 61 s.", "r²SCAN+rVV10 single point with band energies (96 atoms, 1 k-point, bands at 5 k-points): 80 s on 16 vCPUs (AMD EPYC).", "r²SCAN+rVV10+SOC single point with band energies, 3 runs (8 atoms): from 21 s (12 k-points, bands at 3 k-points) to 31 s (32 k-points, bands at 9 k-points) on 4 vCPUs (AMD EPYC), summing to 74 s.", "r²SCAN+rVV10+SOC single point with band energies, 2 runs: 13 s (8 atoms, 32 k-points, with a search for the band edges over many further k-points) and 2.2 min (96 atoms, 1 k-point, bands at 1 k-point) on 16 vCPUs (AMD EPYC).", "The learned potential PET-MAD, first guess at the structure, which DFT may not use (8 atoms): 10 s on 4 vCPUs (Intel Xeon).", "The learned potential PET-MAD, relaxations of the shaken end members, with the choice of their supercell (96 atoms): 40 s on 4 vCPUs (Intel Xeon).", "HSE06 single point with band energies, 4 runs (8 atoms, bands at 3 k-points): from 25 s (12 k-points) to 43 s (75 k-points) on 16 vCPUs (AMD EPYC), summing to 2.4 min.", "icet and the learned potential PET-MAD, search for a special quasirandom structure, and its relaxation to start DFT from (96 atoms): 30 s on 4 vCPUs (Intel Xeon).", "HSE06 single point with unfolded bands (96 atoms, 1 k-point, bands at 2 k-points): 29 min on 32 vCPUs (AMD EPYC).", "Together these used 18 vCPU-hours.", "Of these, the runs added for a random alloy's supercell (methods run: r²SCAN+rVV10, a learned potential, HSE06, r²SCAN+rVV10+SOC) used 18 vCPU-hours.", "A calculation may also rest on runs that weren't added for it.", "Its runs, timed or not, include those on its pure end members."]}}